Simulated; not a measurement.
{"formula": "Pt3Zn", "space_group": "Pm-3m", "property": "optical response and colour of a metal", "method": {"name": "r²SCAN", "program": "dft", "known_error": "In our tests on 21 metals, its reflectance near 633 nm missed the measured one by 4 percentage points in the median, but by 19 to 28 in copper, TiN and AuAl₂, and in an earlier test by 38 in VN."}, "notes": ["The spectrum is that of independent particles, without local fields or spin–orbit coupling. The free electrons' damping isn't calculated, but taken as 0.1 eV. The transitions between bands are smeared by 0.1 eV, and their lifetimes, which would smooth peaks and dips, are left out.", "A reflectance is a flat surface's at normal incidence, and the colour is that of its mirror reflection in daylight. They and ε are means over polarisations. The film is free-standing and has that mean ε, and the sunlight is AM1.5G. The sphere is far smaller than the wavelength, and a value for a range is a mean over photon energy. The dip is the lowest clear local minimum from 390 to 750 nm, and its place is only rough.", "The lowest plasmon is taken as the first energy at which ε₁ rises through zero with an ε₂ under 2, or under 5 if that zero is sharp."], "values": {"unscreened_plasma_energy_of_free_electrons_eV": 6.59, "lowest_plasmon_eV": null, "interband_onset_eV": null, "reflectance_percent": {"450 nm": 62, "550 nm": 70, "633 nm": 62, "650 nm": 63}, "permittivity_at_633_nm": {"ε1": -5.5, "ε2": 27}, "dip_in_reflectance": {"wavelength_nm": 630, "reflectance_percent": 62}, "interband_ε2": {"0.5 eV": 40, "0.75 eV": 32, "1 eV": 36, "1.25 eV": 38, "1.5 eV": 29, "2 eV": 27, "3 eV": 12, "5 eV": 4.8}, "plasmonic_quality_−ε1/ε2_at_633_nm": 0.21, "colour_CIELAB": {"L*": 86, "a*": -6, "b*": 4, "C*": 7}, "sunlight_absorbed_by_an_opaque_piece_percent": 31, "daylight_through_a_10_nm_film_percent": 15, "absorption_of_a_small_sphere_in_water_um2_per_um3": {"400 to 700 nm": 14, "700 to 1350 nm": 3.9}, "mean_interband_ε2_from_800_to_2500_nm": 34}, "structure": {"cell": {"a": 3.895}, "sites": [["Pt", "3c", 0, 0.5, 0.5], ["Zn", "1a", 0, 0, 0]], "relaxed_in": "r²SCAN", "starting_structure": "a measured one from the Crystallography Open Database"}, "ground_state": {"method": "r²SCAN", "program": "dft", "energy_above_hull_meV_per_atom": 0, "magnetic_order": "none"}, "notes_on_the_results": {"notes": ["The mean ε₁ first rises through zero at 5.24 eV, but with an ε₂ of 4.7 that is too damped to count as a plasmon. With such a loss a zero counts only if its width is under a fifth of its energy, and this one's is 1.28 eV. The mean ε has no plasmon up to 24 eV.", "Up to 8 eV, the mean ε₂ of the transitions between bands has local peaks of 39 at 1.2 eV and 6.8 at 5.6 eV. It is already over 1 at 0.3 eV, the lowest energy that is looked at, so no onset is given.", "Between 0.5 and 5 eV, a small sphere of it in water absorbs with its most prominent peak at 4.77 eV, where its cross-section for each volume is 98 μm² per μm³ and ε is −2.3 + 4.9i. The sphere's plasmon needs ε₁ near −3.5 and a small ε₂."]}, "run_times": {"this_property": ["r²SCAN single point with independent-particle optics (4 atoms, 11×11×11 k-mesh, 34 empty bands): 55 s on 4 vCPUs (AMD EPYC)."]}}